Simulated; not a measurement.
{"formula": "LaMgSn", "space_group": "Pnma", "property": "orbital make-up of the electronic states", "method": {"name": "r²SCAN, with Löwdin's projections of the states", "program": "our DFT code", "known_error": "In our tests on 61 crystals, our DFT code and VASP agreed within 0.05 eV on a centre and 1 point on a share nine times in ten, but another choice of orbitals often changes a share by 10 to 60% of itself, and typically moves a centre by 0.1 eV, or by 0.3 for an early metal's d and 0.7 for a metal's p."}, "notes": ["Our DFT code projects the states on free atoms' orbitals, made orthogonal by Löwdin's method, and our own script averages over energy, so counts and shares are approximate.", "A shell's centre is the mean energy of the middle 80% of its filled states, over all its element's atoms, and its marks are the means around their 10% and 90% points. Its count includes its share of the bonds, so a formally empty shell has one too.", "Energies are from the Fermi level, and states are counted down to −12 eV, or −17 for La 5d, Sn 5s and Sn 5p. A shell may have gaps between its marks, so its centre is a mean and needn't be a level. Weight in a distant band can pull a mark far out, and the centre too.", "Densities of states are of both spins, and are converged to about 5%, except beside narrow peaks and in dips. Those at the Fermi level are averaged over about 0.1 eV, so beside a steep edge they take in its tail.", "The rest of the states lies in shells that aren't named, such as most elements' outer s, or in no orbital, as between the atoms. Most metals' empty p shells aren't projected on, so their neighbours' counts and shares take in part of that weight.", "The d shell of La is wide enough to take in part of the neighbours' states, so its weight in the filled states and at the Fermi level can be too high.", "The f shell of La is empty in the free atom, so its count is mixed in from other states, and its weight in the filled states and at the Fermi level depends much on the projection.", "These states are calculated without spin–orbit coupling, which would split Sn 5p.", "The remaining notes are on the crystal's structure and ground state.", "r²SCAN can give a metal moments that are too large, or that the real one lacks, and can choose the wrong order."], "structure": {"cell": {"a": 7.966, "b": 4.683, "c": 9.13}, "sites": [["La", "4c", 0.0167, 0.25, 0.1781], ["Mg", "4c", 0.154, 0.25, 0.5659], ["Sn", "4c", 0.2791, 0.25, 0.8848]], "relaxed_in": "r²SCAN", "starting_structure": "a calculated one from the Alexandria database"}, "values": {"filled_shells": {"La 5d": {"electrons_per_atom": 2.4, "centre_eV": -1.82, "lower_mark_eV": -5.6, "upper_mark_eV": -0.3}, "La 4f": {"electrons_per_atom": 0.1, "centre_eV": -1.49, "lower_mark_eV": -3.8, "upper_mark_eV": -0.3}, "Sn 5s": {"electrons_per_atom": 1.5, "centre_eV": -7.65, "lower_mark_eV": -8.2, "upper_mark_eV": -5.7}, "Sn 5p": {"electrons_per_atom": 3.5, "centre_eV": -2.24, "lower_mark_eV": -3.9, "upper_mark_eV": -1.2}}, "states_at_the_fermi_level_per_eV_per_atom": 0.44, "mean_states_per_eV_per_atom_in_ranges_from_the_fermi_level": {"−1.5 to 0 eV": 0.45, "−0.3 to 0 eV": 0.35, "0 to 0.3 eV": 0.45, "0 to 1.5 eV": 0.85}, "shares_at_the_fermi_level_percent": {"La 5d": 66, "Sn 5p": 10, "La 4f": 4, "Sn 5s": 1, "the rest": 18}, "states_at_the_fermi_level_per_eV_per_atom_of_its_element": {"La 5d": 0.88, "La 4f": 0.055, "Sn 5s": 0.012, "Sn 5p": 0.14}}, "ground_state": {"method": "r²SCAN", "program": "our DFT code", "energy_above_hull_meV_per_atom": 7, "magnetic_order": "ferromagnetic"}, "notes_on_the_results": {"notes": ["Within 1.5 eV of the Fermi level the density of states, per eV and atom and averaged over about 0.1 eV, is highest (2.02) at the upper end of that range. Within 1.5 eV of the Fermi level it is lowest (0.32) at −0.15 eV.", "The remaining notes are on the crystal's structure and ground state.", "The crystal lies 7 meV per atom above another structure of this formula, one built by analogy with a form of PrMgSn, in space group I4/mmm."]}, "run_times": {"this_property": ["Our DFT code, r²SCAN single point with density of states (12 atoms, 160 k-points, 1,008-point k-mesh for the density of states, spin-polarised): 2.3 min on 16 vCPUs (AMD EPYC)."]}}